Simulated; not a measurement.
{"formula": "SrSnSeS", "space_group": "Pmm2", "property": "piezoelectric response", "method": {"name": "r²SCAN+rVV10, from the Berry phases and stresses of strained cells, the Born charges and the vibrations at Γ, at 0 K, with the response to a field in r²SCAN", "program": "dft", "known_error": "In our tests of r²SCAN on three crystals like wurtzite, d₃₃ was 2 to 20% from the measured one, and a soft crystal's coefficients, or those whose electrons' and atoms' parts largely cancel, can be much further off."}, "notes": ["The values leave out spin–orbit coupling.", "The remaining notes are on the crystal's structure and ground state.", "With spin–orbit coupling a gap in r²SCAN+rVV10 is usually too narrow, so it needn't be nearer the real one than the gap without."], "caution": "The crystal's structure or ground state is in some doubt; see the notes after the results.", "structure": {"cell": {"a": 4.229, "b": 5.996, "c": 4.424}, "sites": [["Sr", "1a", 0, 0, 0], ["Sn", "1d", 0.5, 0.5, 0.464], ["Se", "1c", 0.5, 0, 0.4959], ["S", "1b", 0, 0.5, 0.0785]], "relaxed_in": "r²SCAN+rVV10", "starting_structure": "a calculated one from the Alexandria database"}, "values": {"largest_longitudinal_e_C_per_m2": null, "largest_longitudinal_d_pC_per_N": null, "largest_shear_d_pC_per_N": null, "size_of_hydrostatic_d_pC_per_N": null, "largest_longitudinal_g_mV_m_per_N": null, "largest_thickness_coupling_k2_percent": null, "largest_shear_thickness_coupling_k2_percent": null, "largest_clamped_film_e31f_C_per_m2": null, "largest_harvesting_figure_GPa": null, "e_C_per_m2": null, "d_pC_per_N": null}, "ground_state": {"method": "r²SCAN+rVV10", "program": "dft", "energy_above_hull_meV_per_atom": 61, "magnetic_order": "none"}, "notes_on_the_results": {"notes": ["No reliable coefficients were found. A vibration at Γ is imaginary, at 53i cm⁻¹, so in r²SCAN+rVV10 the crystal would distort, unless zero-point motion or heat holds it. The response to a strain is given only at a minimum. That vibration's kinetic energy is 64% Se and 36% Sn. Moving the atoms along the vibration at 53i cm⁻¹ would lower the space group to Pm.", "The remaining notes are on the crystal's structure and ground state.", "In r²SCAN+rVV10, a gap as narrow as this crystal's is often half the real one, or less."]}, "run_times": {"this_property": ["r²SCAN+rVV10 finite-difference Γ-point phonons with their ground state (4 atoms, 350 k-points): 30 s on 16 vCPUs (AMD EPYC).", "r²SCAN DFPT permittivity and Born charges with their ground state (4 atoms, 350 k-points, further k-points of its own for the field's response): 54 s on 16 vCPUs (AMD EPYC).", "Together these used 22 vCPU-minutes."]}}